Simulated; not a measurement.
{"film": "amorphous In–Nb oxide (In:Nb = 5:1)", "defect": "one H in an oxygen vacancy", "series": "Single H atoms in oxygen vacancies in amorphous In–Nb oxide (In:Nb = 5:1), from site to site", "method": "Plane-wave PAW DFT in our DFT code, at the one k-point (¼, ¼, ¼) and at the film's own fixed lattice. r²SCAN found the structures, with the middle of a smooth cutoff at 330 eV in the searches and then at 540 eV. HSE06, DD-PBE0 and HISS are single points at those structures, at 510 eV. DD-PBE0 has 1/ε∞ = 0.242 of exact exchange, by the film's calculated ε∞, and HISS is a double range-separated hybrid. An even number of electrons was relaxed without spin, and then tested for a lower magnetic state in r²SCAN, but in the hybrids' single points only at saddles with a narrow gap, and where Nb has about a fifth or more of r²SCAN's highest filled level. \"HSE06, relaxed\" is no single point, but has each structure converged again in HSE06. At each charge DFT relaxed starting structures about the site, and for a full shell that stayed there a learned potential proposed more. The lowest form at the site was taken, which needn't be the lowest in the cell. Where hops were searched, it then settled, step by step, into any lower minimum that it reaches with its electrons kept, either over less than 0.2 eV or, if that minimum is no hop away, by a way no higher than its lowest hop. Values are for the settled form unless they say otherwise. No search was made for single electrons on one or two Nb ions, which r²SCAN may not hold. Only forms with the H on metal were searched, and a hydroxyl beside trapped electrons may lie lower, as one did by 1.1 eV in r²SCAN in a cell of amorphous SnO₂. Further electrons count as the defect's if a metal within 4.2 Å of the H has a good share of them, so their trap may be a new bond beside it. Some starts at −1 moved metals, an O or the H by 1 to 3 Å to make room for one, and how fast such a form arises is unknown. The learned potential followed up only the first round of those starts, and only where that gave a new or lower form. A formation energy has the Fermi level at the conduction edge, counts O from ½O₂ and H from ½H₂ at rest, and has Kumagai and Oba's correction for a charge's images. A level (q/q′) is the Fermi level at which those charges tie. Levels are counted from the same method's conduction edge in the perfect cell, with its atoms at rest, so a negative one is in the gap and a positive one in the band. That edge is at Γ, from a 2×2×2 mesh. Electrons that spread over more than a quarter of the atoms are the band's, and give no value. Atoms' shares and charges, lengths and harmonic wavenumbers are r²SCAN's. A free energy adds the ideal gas and three modes for each atom that comes or goes, and no other change in the film's vibrations or edges. To see whether the glass itself had relaxed, each full shell's form was undone, with any missing O put back in the best of up to 25 holes. A form one hop away wasn't, and may include such a gain. It's the end of one of the lowest few hops, and others may end lower. A metal counts as bonded to O and to H within 2.65 and 2.45 Å for In and 2.65 and 2.35 Å for Nb. A bond to O is broken or made if it passes that by 0.15 Å on both sides. Coordinates are in Å from the O, the vacant site, the H or the middle of two H.", "film's_making": "The film is modelled by 6 cubic and periodic cells of 160 atoms, with no surface and no hydrogen of their own. They're fully oxidised (In at +3, Nb at +5), so no cation dopes them, and they have no carriers. A learned potential cooled each from a melt, at 30 K/ps from 1,900 to 700 K, at no pressure. Its cations began mixed at random, and cells so small can't show whether they would separate. r²SCAN relaxed the cells to zero pressure, though a cube keeps a shear stress, mostly of 1 to 2 GPa, and aged them: it put a vacancy (neutral, and +2) or a proton at each O, or a hydride beside each metal atom, relaxed, undid that and relaxed again, and kept forms that were over 0.04 eV lower with no O–O or metal–metal bond. A wider search can still find lower ones. A sputtered or ALD film isn't made so, and its structure may differ.", "known_errors": "A random sample of defects was repeated, across some tens of amorphous oxides of In or Sn with various other cations. At the same structures, 34 r²SCAN levels differed in VASP by 0.03 eV, and 70 formation energies by 0.05 (root mean squares; 2 and 4% of the gap). From each method's conduction edge, 136 levels lay on average 0.53 eV higher in r²SCAN than in the RPA with G₀W₀'s edge, and 0.38 higher in HSE06 (20 and 14% of G₀W₀'s gap). DD-PBE0's and HISS's differed from the RPA's by 2 and 4% of it (root mean squares), though their gaps are 19 and 23% wider. None of those was a one-electron level, or that of a hydroxyl's own search. The following tests are of the same methods in amorphous In–Ga–Zn oxides, and not in this film. At 34 sites r²SCAN's search was repeated with twice the effort and another seed. Of their 60 forms, 49 kept their energy within 0.05 eV. Seven came out lower, by up to 0.4 eV (about 30% of r²SCAN's gap), and four higher, by up to 0.75. Forms in five compositions were relaxed again in cells eight times as large, in r²SCAN at the lower cutoff and with no new search. Some bare vacancies then gave their electrons to the band, and fell by 0.4 to 1.5 eV (30% of r²SCAN's gap or more), so the small cell can hold forms that a film wouldn't. They were all three neutral ones whose filled level lay within 0.3 eV of the conduction edge, three of 13 from there to 0.7, and seven of nine at +1 within 0.6, but none of 13 deeper forms. With electrons kept at the defect, 39 levels moved by 0.05 eV (root mean square; 4% of that gap), and 81 formation energies by 0.06, but 20 others, in which more than five atoms move over 0.5 Å, by 0.18 (15%). Those tests were made before starts that rearrange the film were added at −1. With about twice the starts, that form's energy then stayed within 0.05 eV at 11 of 16 sites, fell at two, by up to 0.7 eV (about half of r²SCAN's gap), and rose at three, by up to 0.5. In cells eight times as large, 20 forms with two electrons trapped beside one H were relaxed again too. Five of the nine whose filled level lay over r²SCAN's conduction edge or within 0.3 eV of it gave them to the band, but none of 11 deeper ones. With their electrons kept, their levels moved by 0.05 eV (root mean square; 3% of r²SCAN's gap).", "lab_check": "Nothing that this method gives for defects in this film has been checked against measurements. Against six measured amorphous oxides with Sn or Mg, HSE06's gaps were on average 31% too narrow, and HISS's and DD-PBE0's 12 and 15% off (root mean squares). What follows is of the same method in oxides of In, Ga and Zn alone. We found no measured thermodynamic level or formation energy of this defect in an amorphous film, so those and their trends with composition are unchecked. In crystalline ZnO, r²SCAN makes H on an O site a shallow donor, as is observed. Five of hydrogen's harmonic wavenumbers in crystalline ZnO and In₂O₃ were 5.3% from measured ones in r²SCAN (root mean square, with the stretches' anharmonicity taken out), which just misses our bar of 5%. This defect's two were 8% low and 5% high. HSE06's gap of amorphous InGaZnO₄ is 21% under measured ones, and DD-PBE0's and HISS's are 8 to 9% over.", "cell": {"atoms": "In50 Nb10 O100", "side_Å": 12.85, "film's_density_g/cm³": 6.45}, "site": "cell 4, site 155 (In2Nb), an O that was chosen at random, apart from its cell's others", "that_O_in_the_perfect_film": {"its_metals_(and_how_many_O_each_has)": "Nb at 2.03 Å (6 O), In at 2.10 Å (7 O), In at 2.12 Å (5 O)", "electron's_potential_energy_over_the_mean_at_O_eV": 0.03, "atoms_within_3.5_Å_xyz": "O 0.00 0.00 0.00; Nb -0.13 1.78 -0.97; In 1.35 -1.54 -0.45; In -0.63 0.30 2.01; O -0.34 2.37 0.95; O 0.17 0.82 -2.55; O 1.87 2.09 -0.81; O 2.89 -0.26 0.54; O -2.01 -1.15 -1.91; O -2.11 1.77 -1.40; O 1.23 1.00 2.69; O -1.23 -1.67 2.40; O -0.11 -3.17 -0.33; O 2.68 -0.39 -1.88; O 1.71 -2.28 1.76; O -3.34 -0.04 0.46"}, "cell's_gap_eV": {"r²SCAN": 1.63, "HSE06": 2.6, "DD-PBE0": 3.23, "HISS": 3.49, "HSE06, relaxed": 2.67}, "calculated_static_permittivity_in_the_correction": 19.2, "level_(+1/−1)_from_the_conduction_edge_eV": {"r²SCAN": 0.84, "HSE06": 0.67, "DD-PBE0": 0.38, "HSE06, relaxed": 0.6}, "those_methods_agree_on_it": true, "formation_energy_of_this_site's_vacancy_with_no_H,_before_any_settling_elsewhere,_by_charge_eV": {"+2": {"r²SCAN": 2.7, "HSE06": 2.87, "DD-PBE0": 3.46, "HISS": 3.96, "HSE06, relaxed": 2.88}, "0": {"r²SCAN": 3.97, "HSE06": 3.7, "DD-PBE0": 3.71, "HISS": 4.16, "HSE06, relaxed": 3.7}}, "notes": ["At charge +1, the film doesn't go back once the defect is undone, but in r²SCAN stays 0.14 eV over where it began.", "At charge 0, in r²SCAN, the highest filled level lies over the conduction edge or within 0.6 eV of it, so in a larger cell the band may take its electrons.", "At charge 0, the form given is a separate and much higher structure, and not the lowest charge's form with one electron fewer, so no level is taken from it.", "At charge −1, in r²SCAN and HSE06, the highest filled level lies over the conduction edge or within 0.3 eV of it, so in a larger cell the band may take its electrons."], "note_on_the_runs": "A run of rough relaxations has up to four, with the time of all and the steps of the longest.", "run_times": ["rough r²SCAN relaxations of a search, in our DFT code, 40 runs (160 atoms): 70 to 2,025 s each on 4 vCPUs (AMD EPYC, Intel Xeon).", "relaxations with a learned potential, and not DFT, 2 runs (160 atoms): 6 s each on one shared H100.", "r²SCAN relaxation and single point, in our DFT code, 5 runs (160 atoms): 297 to 796 s each on 8 vCPUs (AMD EPYC, Intel Xeon).", "single points in HSE06, DD-PBE0, HISS, with the search for lower states, in our DFT code, 3 runs (160 atoms): 42 to 134 s each on one H100.", "HSE06 relaxation and single point, in our DFT code, 3 runs (160 atoms): 24 to 62 s each on one H100.", "r²SCAN force constants by finite differences, in our DFT code, 3 runs (160 atoms): 221 to 369 s each on 8 vCPUs (Intel Xeon).", "the molecule O₂ in each method, in our DFT code (2 atoms): 290 s on 8 vCPUs (AMD EPYC).", "the molecule H₂ in each method, in our DFT code (2 atoms): 97 s on 8 vCPUs (AMD EPYC).", "single points in HSE06, DD-PBE0, HISS, with the search for lower states, in our DFT code (160 atoms): 980 s on 16 vCPUs (AMD EPYC).", "HSE06 relaxation and single point, in our DFT code (160 atoms): 419 s on 16 vCPUs (AMD EPYC).", "single points in r²SCAN, HSE06, DD-PBE0, HISS, with the search for lower states, in our DFT code (160 atoms): 2,338 s on 32 vCPUs (AMD EPYC).", "single points in HSE06, with the search for lower states, in our DFT code (160 atoms): 38 s on one H100."]}